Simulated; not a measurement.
{"formula": "Bi2Te3", "space_group": "R3m", "property": "orbital make-up of the electronic states", "method": {"name": "r²SCAN+rVV10, with Löwdin's projections of the states", "program": "our DFT code", "known_error": "In our tests on 61 crystals, our DFT code and VASP agreed within 0.05 eV on a centre and 1 point on a share nine times in ten, but another choice of orbitals often changes a share by 10 to 60% of itself, and typically moves a centre by 0.1 eV, or by 0.3 for an early metal's d and 0.7 for a metal's p."}, "notes": ["Our DFT code projects the states on free atoms' orbitals, made orthogonal by Löwdin's method, and our own script averages over energy, so counts and shares are approximate.", "A shell's centre is the mean energy of the middle 80% of its filled states, over all its element's atoms, and its marks are the means around their 10% and 90% points. Its count includes its share of the bonds, so a formally empty shell has one too.", "Energies are from the valence-band top, and states are counted down to −17 eV. A shell may have gaps between its marks, so its centre is a mean and needn't be a level. Weight in a distant band can pull a mark far out, and the centre too.", "The shares of the highest filled and the lowest empty state are means over any states that are degenerate with them. Those within 0.3 eV can differ, since a flatter band nearby can outweigh that state.", "The rest of the states lies in shells that aren't named, such as most elements' outer s, or in no orbital, as between the atoms.", "These states are calculated without spin–orbit coupling, which would split Bi 6p and Te 5p, and could mix or swap the make-up of the band edges.", "The remaining notes are on the crystal's structure and ground state.", "The ground state's two gaps alone don't show whether spin–orbit coupling has inverted the bands.", "Without spin–orbit coupling, the gap in r²SCAN+rVV10 of a compound of Pb, Bi or Po can be far wider than the real one, as it is in PbTe and Bi₂Te₃.", "With spin–orbit coupling a gap in r²SCAN+rVV10 is usually too narrow, unless the bands are inverted, so it needn't be nearer the real one than the gap without."], "structure": {"cell": {"a": 4.371, "c": 32.132}, "sites": [["Bi", "3a", 0, 0, 0], ["Bi", "3a", 0, 0, 0.13], ["Te", "3a", 0, 0, 0.2799], ["Te", "3a", 0, 0, 0.5169], ["Te", "3a", 0, 0, 0.7318]], "relaxed_in": "r²SCAN+rVV10", "starting_structure": "a calculated one from the Alexandria database"}, "values": {"filled_shells": {"Bi 6s": {"electrons_per_atom": 2.0, "centre_eV": -10.93, "lower_mark_eV": -13.0, "upper_mark_eV": -4.8}, "Bi 6p": {"electrons_per_atom": 2.6, "centre_eV": null, "lower_mark_eV": null, "upper_mark_eV": -1.9}, "Te 5s": {"electrons_per_atom": 1.9, "centre_eV": -10.81, "lower_mark_eV": -12.6, "upper_mark_eV": -7.7}, "Te 5p": {"electrons_per_atom": 4.3, "centre_eV": -2.33, "lower_mark_eV": -4.9, "upper_mark_eV": -0.8}}, "shares_within_0.3_eV_of_the_valence_band_top_percent": {"Te 5p": 81, "Bi 6s": 9, "Bi 6p": 6, "Te 5s": 2, "the rest": 2}, "shares_within_0.3_eV_of_the_conduction_band_bottom_percent": {"Bi 6p": 59, "Te 5p": 20, "Te 5s": 16, "Bi 6s": 2, "the rest": 4}, "shares_of_the_highest_filled_state_percent": {"Te 5p": 84, "Bi 6s": 12, "Te 5s": 1, "Bi 6p": 1, "the rest": 3}, "shares_of_the_lowest_empty_state_percent": {"Bi 6p": 69, "Te 5s": 21, "Te 5p": 5, "Bi 6s": 1, "the rest": 3}}, "ground_state": {"method": "r²SCAN+rVV10", "program": "our DFT code", "energy_above_hull_meV_per_atom": 10, "magnetic_order": "none"}, "notes_on_the_results": {"notes": ["Part of Bi 6p lies far down, among the s bands, which pull its lower mark down to −9.1 eV, and can pull its centre too, which comes out at −3.69 eV, so neither is given as a value.", "The remaining notes are on the crystal's structure and ground state.", "The crystal lies 10 meV per atom above another structure of this formula, a measured one (COD 9012064) in space group R-3m."]}, "run_times": {"this_property": ["Our DFT code, r²SCAN+rVV10 single point with density of states (5 atoms, 8×8×8 k-mesh, 15×15×15 k-mesh for the density of states): 29 s on 16 vCPUs (AMD EPYC)."]}}